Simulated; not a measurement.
{"formula": "Mg3ZnO4", "space_group": "Pm-3m", "property": "lattice thermal conductivity", "of": {"temperature_K": 300}, "method": {"name": "the phonons' Boltzmann equation with three-phonon, four-phonon and isotope scattering, and wave-like tunnelling between branches, on forces from r²SCAN", "program": "The DFT code, phono3py 4.13 and FourPhonon 1.3, with our own scripts for the force constants", "known_error": "In our test of r²SCAN near 300 K on 44 crystals that are bonded in three dimensions, it lay typically 13% above single crystals' measured values and 50% above polycrystals', and one in ten was off by a factor of 2."}, "notes": ["Mg and Zn are ordered here on sites with like surroundings, over which a real sample may mix them at random. The conductivity is the ordered model's. Scattering by disorder is left out, so the disordered alloy's may be several times lower, above all where it mixes unlike masses.", "The conductivity is a mean over directions, for the perfect lattice as it is at 0 K, whether or not that survives to this temperature.", "The force constants were fitted to the forces in 62 randomly displaced supercells, with Born charges found by perturbation theory with r²SCAN.", "The strongest bonds set the cubic forces' share, which says little of a loosely held atom.", "The carriers' medians are weighted by the heat that each mode carries, and that of the free path needn't be the product of the other two. These medians follow whichever modes still carry the heat, so more scattering can raise them.", "Branches are counted from the lowest at each wavevector.", "The phonons' mesh has 1,331 wavevectors, and a listed mode's share of the heat is that of all its equivalent wavevectors together. The modes nearest Γ also stand for the longer waves that the mesh misses, so their shares, and those of the lowest frequencies, depend on the mesh.", "Tunnelling between branches is in the conductivity, and is left out of the shares of the heat and of the medians. Tunnelling isn't calculated again for any figure in grains, with one isotope or without four-phonon scattering.", "The grains' walls are taken to scatter every phonon.", "Wavevectors q are in the reciprocal axes of the conventional cell.", "The remaining notes are on the crystal's structure and ground state.", "The gap in r²SCAN is typically 20 to 30% too narrow, by our tests."], "structure": {"cell": {"a": 4.223}, "sites": [["Mg", "3c", 0, 0.5, 0.5], ["Zn", "1a", 0, 0, 0], ["O", "1b", 0.5, 0.5, 0.5], ["O", "3d", 0.5, 0, 0]], "relaxed_in": "r²SCAN", "starting_structure": "a calculated one from the Materials Project"}, "values": {"conductivity_W_per_m_K": 23, "isotopically_pure_conductivity_W_per_m_K": 24, "conductivity_in_100_nm_grains_W_per_m_K": 11, "lattice_thermal_diffusivity_mm2_per_s": 6.8, "isochoric_heat_capacity_MJ_per_m3_K": 3.38, "heat_carriers": {"median_free_path_nm": 140, "median_speed_km_per_s": 5.3, "median_lifetime_ps": 19, "percent_of_heat_capacity_that_carries_half_the_heat": 0.29}, "frequency_below_which_heat_is_carried_cm-1": {"50%": 82, "90%": 347}, "percent_of_heat_by_frequency_cm-1": {"0 to 50": 30, "50 to 100": 30, "100 to 150": 12, "150 to 200": 2, "200 to 250": 5, "250 to 300": 6, "300 to 350": 6, "350 to 400": 4, "400 to 450": 3, "over 450": 2}, "percent_of_heat_by_branch": {"1": 22, "2": 40, "3": 11, "4": 2, "5": 3, "6": 3, "7 to 24": 19}, "modes_that_carry_the_most_heat": [{"branch": 2, "at": "q = (1/11, 0, 0)", "equivalent_wavevectors": 6, "frequency_cm-1": 40, "speed_km_per_s": 5.4, "lifetime_ps": 240, "percent_of_heat": 14.5}, {"branch": 1, "at": "q = (1/11, 0, 0)", "equivalent_wavevectors": 6, "frequency_cm-1": 40, "speed_km_per_s": 5.4, "lifetime_ps": 240, "percent_of_heat": 14.5}, {"branch": 2, "at": "q = (1/11, 1/11, 0)", "equivalent_wavevectors": 12, "frequency_cm-1": 56, "speed_km_per_s": 5.3, "lifetime_ps": 130, "percent_of_heat": 13.3}, {"branch": 2, "at": "q = (2/11, 1/11, 0)", "equivalent_wavevectors": 24, "frequency_cm-1": 85, "speed_km_per_s": 4.8, "lifetime_ps": 35, "percent_of_heat": 4.4}, {"branch": 3, "at": "q = (1/11, 1/11, 0)", "equivalent_wavevectors": 12, "frequency_cm-1": 87, "speed_km_per_s": 8.1, "lifetime_ps": 18, "percent_of_heat": 4.0}, {"branch": 3, "at": "q = (1/11, 1/11, 1/11)", "equivalent_wavevectors": 8, "frequency_cm-1": 108, "speed_km_per_s": 7.9, "lifetime_ps": 15, "percent_of_heat": 2.0}, {"branch": 3, "at": "q = (1/11, 0, 0)", "equivalent_wavevectors": 6, "frequency_cm-1": 58, "speed_km_per_s": 7.9, "lifetime_ps": 14, "percent_of_heat": 1.8}, {"branch": 1, "at": "q = (2/11, 0, 0)", "equivalent_wavevectors": 6, "frequency_cm-1": 76, "speed_km_per_s": 4.8, "lifetime_ps": 46, "percent_of_heat": 1.5}], "heat_capacity_weighted_anharmonic_linewidth_percent_of_frequency": 1.5, "cubic_forces_at_classical_thermal_displacements_percent_of_harmonic": 13, "four_phonon_percent_of_heat_carrying_phonons_scattering": 10, "tunnelling_percent_of_conductivity": 3}, "ground_state": {"method": "r²SCAN", "program": "dft", "energy_above_hull_meV_per_atom": 22, "magnetic_order": "none"}, "notes_on_the_results": {"notes": ["The conductivity would be 11% higher without four-phonon scattering, and unchanged in the relaxation-time approximation.", "Our own correction for the longest sound waves, which phono3py's mesh samples poorly, gives 19% of the conductivity.", "A separate calculation of its harmonic spectrum, by frozen waves, found no imaginary mode at its own wavevectors."]}, "run_times": {"this_property": ["Drawing of randomly displaced supercells: 1 s on 4 vCPUs (AMD EPYC).", "r²SCAN single point, 66 runs: from 6 s (24 atoms, 2×2×2 k-mesh) to 18 s (40 atoms, 16 k-points) on 4 vCPUs (AMD EPYC), summing to 12 min.", "r²SCAN DFPT permittivity and Born charges with their ground state (8 atoms, 128 k-points, 128-point k-mesh for the density and further k-points of its own for the field's response): 9 s on 4 vCPUs (AMD EPYC).", "phono3py and FourPhonon, phonon Boltzmann transport with three-phonon scattering and randomly sampled four-phonon processes, after a fit of force constants to given forces (8 atoms, 1,331 three-phonon q-points): 83 s on 16 vCPUs (Intel Xeon).", "Together these used 70 vCPU-minutes."]}}